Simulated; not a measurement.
{"formula": "SmNbO4", "space_group": "C2/c", "property": "permittivity and refractive index", "units": {}, "notes": ["The starting structure is a calculated one from the Materials Project, with 12 atoms in the primitive cell.", "Our PAW files hold the 4f electrons of Sm in the core, as those of a trivalent ion, so its 4f moments and levels are left out unless a method treats that shell by name.", "A method without structure_from relaxed the crystal itself. Its time sums all of its runs on this crystal, with any search of magnetic orders. A method with structure_from starts from that ground state, whose runs its time leaves out, and so does one with relaxed_again_from, which then relaxes the crystal by its own method. Runs on elements and free atoms, which many crystals share, are mostly left out too. Machines differ, so like runs' times can differ severalfold. K-points are counted before symmetry."], "notes_on_several_methods": [{"methods": ["B3LYP", "HSE06", "HSE06+D3", "HSEsol", "PBE0", "r²SCAN0", "r²SCANh"], "note": "The force constants come from a coarser k-mesh than usual, and are corrected by the change that r²SCAN shows between the two."}], "calculated": {"the local density approximation": [{"method": "LDA", "program": "our DFT code", "structure_from": "LDA", "calculation": "the dielectric response", "qualified_as": {"refractive index": "of the electrons alone, at long wavelengths", "birefringence": "of the electrons alone, at long wavelengths; in size"}, "values": {"static permittivity": 19.5, "electronic permittivity": 4.98, "refractive index": 2.23, "birefringence": 0.134}, "details": {"static permittivity": "a mean over directions, with 23.9 along a, 13.6 across it in the plane of a and b, and 21 normal to that of the calculated C2/c cell", "electronic permittivity": "a mean over directions, with 5.13 along a, 4.8 across it in the plane of a and b, and 5 normal to that of the calculated C2/c cell", "refractive index": "a mean over directions, with 2.27 along a, 2.19 across it in the plane of a and b, and 2.24 normal to that of the calculated C2/c cell"}, "vCPU_hours": 0.24, "longest_run": "Our DFT code, LDA DFPT Γ-point phonons, permittivity and Born charges with their ground state (12 atoms, 75 k-points, 144-point k-mesh for the field's response in a reduced basis): 53 s on 16 vCPUs (AMD EPYC)"}], "GGAs": [{"method": "BLYP", "program": "our DFT code", "structure_from": "BLYP", "calculation": "the dielectric response", "qualified_as": {"refractive index": "of the electrons alone, at long wavelengths", "birefringence": "of the electrons alone, at long wavelengths; in size"}, "values": {"static permittivity": 16.7, "electronic permittivity": 4.51, "refractive index": 2.12, "birefringence": 0.0738}, "details": {"static permittivity": "a mean over directions, with 18.3 along a and 13.5 along c of the calculated I4_1/a cell", "electronic permittivity": "a mean over directions, with 4.62 along a and 4.3 along c of the calculated I4_1/a cell", "refractive index": "a mean over directions, with 2.15 along a and 2.07 along c of the calculated I4_1/a cell"}, "vCPU_hours": 0.92, "longest_run": "Our DFT code, BLYP DFPT Γ-point phonons, permittivity and Born charges with their ground state (12 atoms, 60 k-points, 72-point k-mesh for the field's response in a reduced basis): 3.5 min on 16 vCPUs (Intel Xeon)", "notes_on_the_results": {"notes": ["Its relaxed structure has space group I4_1/a."]}}, {"method": "PBE", "program": "our DFT code", "structure_from": "PBE", "calculation": "the dielectric response", "qualified_as": {"refractive index": "of the electrons alone, at long wavelengths", "birefringence": "of the electrons alone, at long wavelengths; in size"}, "values": {"static permittivity": 20.3, "electronic permittivity": 4.69, "refractive index": 2.17, "birefringence": 0.105}, "details": {"static permittivity": "a mean over directions, with 26.7 along a, 13.5 across it in the plane of a and b, and 20.7 normal to that of the calculated C2/c cell", "electronic permittivity": "a mean over directions, with 4.82 along a, 4.47 across it in the plane of a and b, and 4.78 normal to that of the calculated C2/c cell", "refractive index": "a mean over directions, with 2.19 along a, 2.11 across it in the plane of a and b, and 2.19 normal to that of the calculated C2/c cell"}, "vCPU_hours": 0.36, "longest_run": "Our DFT code, PBE DFPT Γ-point phonons, permittivity and Born charges with their ground state (12 atoms, 60 k-points, 72-point k-mesh for the field's response in a reduced basis): 81 s on 16 vCPUs (Intel Xeon)"}, {"method": "PBEsol", "program": "our DFT code", "structure_from": "PBEsol", "calculation": "the dielectric response", "qualified_as": {"refractive index": "of the electrons alone, at long wavelengths", "birefringence": "of the electrons alone, at long wavelengths; in size"}, "values": {"static permittivity": 20.9, "electronic permittivity": 4.91, "refractive index": 2.22, "birefringence": 0.127}, "details": {"static permittivity": "a mean over directions, with 26.9 along a, 13.6 across it in the plane of a and b, and 22.3 normal to that of the calculated C2/c cell", "electronic permittivity": "a mean over directions, with 5.06 along a, 4.71 across it in the plane of a and b, and 4.97 normal to that of the calculated C2/c cell", "refractive index": "a mean over directions, with 2.25 along a, 2.17 across it in the plane of a and b, and 2.23 normal to that of the calculated C2/c cell"}, "vCPU_hours": 0.42, "longest_run": "Our DFT code, PBEsol DFPT Γ-point phonons, permittivity and Born charges with their ground state (12 atoms, 60 k-points, 72-point k-mesh for the field's response in a reduced basis): 95 s on 16 vCPUs (AMD EPYC)"}, {"method": "revPBE", "program": "our DFT code", "structure_from": "revPBE", "calculation": "the dielectric response", "qualified_as": {"refractive index": "of the electrons alone, at long wavelengths", "birefringence": "of the electrons alone, at long wavelengths; in size"}, "values": {"static permittivity": 17.4, "electronic permittivity": 4.57, "refractive index": 2.14, "birefringence": 0.0735}, "details": {"static permittivity": "a mean over directions, with 19.2 along a and 13.8 along c of the calculated I4_1/a cell", "electronic permittivity": "a mean over directions, with 4.68 along a and 4.36 along c of the calculated I4_1/a cell", "refractive index": "a mean over directions, with 2.16 along a and 2.09 along c of the calculated I4_1/a cell"}, "vCPU_hours": 0.24, "longest_run": "Our DFT code, revPBE DFPT Γ-point phonons, permittivity and Born charges with their ground state (12 atoms, 60 k-points, 72-point k-mesh for the field's response in a reduced basis): 55 s on 16 vCPUs (AMD EPYC)", "notes_on_the_results": {"notes": ["Its relaxed structure has space group I4_1/a."]}}, {"method": "RPBE", "program": "our DFT code", "structure_from": "RPBE", "calculation": "the dielectric response", "qualified_as": {"refractive index": "of the electrons alone, at long wavelengths", "birefringence": "of the electrons alone, at long wavelengths; in size"}, "values": {"static permittivity": 17.5, "electronic permittivity": 4.55, "refractive index": 2.13, "birefringence": 0.0749}, "details": {"static permittivity": "a mean over directions, with 19.3 along a and 13.9 along c of the calculated I4_1/a cell", "electronic permittivity": "a mean over directions, with 4.65 along a and 4.33 along c of the calculated I4_1/a cell", "refractive index": "a mean over directions, with 2.16 along a and 2.08 along c of the calculated I4_1/a cell"}, "vCPU_hours": 0.42, "longest_run": "Our DFT code, RPBE DFPT Γ-point phonons, permittivity and Born charges with their ground state (12 atoms, 60 k-points, 72-point k-mesh for the field's response in a reduced basis): 95 s on 16 vCPUs (AMD EPYC)", "notes_on_the_results": {"notes": ["Its relaxed structure has space group I4_1/a."]}}], "GGAs with dispersion forces": [{"method": "PBE+D3", "program": "our DFT code", "structure_from": "PBE+D3", "calculation": "the dielectric response", "qualified_as": {"refractive index": "of the electrons alone, at long wavelengths", "birefringence": "of the electrons alone, at long wavelengths; in size"}, "values": {"static permittivity": 21.6, "electronic permittivity": 4.78, "refractive index": 2.19, "birefringence": 0.117}, "details": {"static permittivity": "a mean over directions, with 29.2 along a, 13.4 across it in the plane of a and b, and 22.3 normal to that of the calculated C2/c cell", "electronic permittivity": "a mean over directions, with 4.91 along a, 4.56 across it in the plane of a and b, and 4.86 normal to that of the calculated C2/c cell", "refractive index": "a mean over directions, with 2.22 along a, 2.14 across it in the plane of a and b, and 2.2 normal to that of the calculated C2/c cell"}, "vCPU_hours": 0.39, "longest_run": "Our DFT code, PBE+D3 DFPT Γ-point phonons, permittivity and Born charges with their ground state (12 atoms, 60 k-points, 72-point k-mesh for the field's response in a reduced basis): 87 s on 16 vCPUs (AMD EPYC)"}, {"method": "revPBE+D3", "program": "our DFT code", "structure_from": "revPBE+D3", "calculation": "the dielectric response", "qualified_as": {"refractive index": "of the electrons alone, at long wavelengths", "birefringence": "of the electrons alone, at long wavelengths; in size"}, "values": {"static permittivity": 21.8, "electronic permittivity": 4.74, "refractive index": 2.18, "birefringence": 0.113}, "details": {"static permittivity": "a mean over directions, with 29.8 along a, 13.3 across it in the plane of a and b, and 22.3 normal to that of the calculated C2/c cell", "electronic permittivity": "a mean over directions, with 4.86 along a, 4.52 across it in the plane of a and b, and 4.82 normal to that of the calculated C2/c cell", "refractive index": "a mean over directions, with 2.2 along a, 2.13 across it in the plane of a and b, and 2.2 normal to that of the calculated C2/c cell"}, "vCPU_hours": 0.4, "longest_run": "Our DFT code, revPBE+D3 DFPT Γ-point phonons, permittivity and Born charges with their ground state (12 atoms, 60 k-points, 72-point k-mesh for the field's response in a reduced basis): 89 s on 16 vCPUs (AMD EPYC)"}], "meta-GGAs": [{"method": "r²SCAN", "program": "our DFT code", "structure_from": "r²SCAN", "calculation": "the dielectric response", "qualified_as": {"refractive index": "of the electrons alone, at long wavelengths", "birefringence": "of the electrons alone, at long wavelengths; in size"}, "values": {"static permittivity": 20.0, "electronic permittivity": 4.45, "refractive index": 2.11, "birefringence": 0.109}, "details": {"static permittivity": "a mean over directions, with 26.9 along a, 12.7 across it in the plane of a and b, and 20.5 normal to that of the calculated C2/c cell", "electronic permittivity": "a mean over directions, with 4.57 along a, 4.26 across it in the plane of a and b, and 4.53 normal to that of the calculated C2/c cell", "refractive index": "a mean over directions, with 2.14 along a, 2.06 across it in the plane of a and b, and 2.13 normal to that of the calculated C2/c cell"}, "vCPU_hours": 0.46, "longest_run": "Our DFT code, r²SCAN DFPT Γ-point phonons, permittivity and Born charges with their ground state (12 atoms, 60 k-points, 72-point k-mesh for the field's response in a reduced basis): 1.7 min on 16 vCPUs (AMD EPYC)"}, {"method": "r²SCAN", "program": "VASP 6.6.1", "structure_from": "r²SCAN", "calculation": "the dielectric response", "qualified_as": {"refractive index": "of the electrons alone, at long wavelengths", "birefringence": "of the electrons alone, at long wavelengths; in size"}, "notes": ["VASP calculated the response to a field from finite fields, and the vibrations at Γ from displacements in r²SCAN, for the crystal as our DFT code relaxed it."], "values": {"static permittivity": 20.2, "electronic permittivity": 4.45, "refractive index": 2.11, "birefringence": 0.108}, "details": {"static permittivity": "a mean over directions, with 27.1 along a, 12.8 across it in the plane of a and b, and 20.7 normal to that of the calculated C2/c cell", "electronic permittivity": "a mean over directions, with 4.57 along a, 4.26 across it in the plane of a and b, and 4.52 normal to that of the calculated C2/c cell", "refractive index": "a mean over directions, with 2.14 along a, 2.06 across it in the plane of a and b, and 2.13 normal to that of the calculated C2/c cell"}}, {"method": "r²SCAN", "program": "our DFT code", "structure_from": "r²SCAN+rVV10", "calculation": "the dielectric response", "qualified_as": {"refractive index": "of the electrons alone, at long wavelengths", "birefringence": "of the electrons alone, at long wavelengths; in size"}, "values": {"electronic permittivity": 4.49, "refractive index": 2.12, "birefringence": 0.111}, "details": {"electronic permittivity": "a mean over directions, with 4.61 along a, 4.3 across it in the plane of a and b, and 4.55 normal to that of the calculated C2/c cell", "refractive index": "a mean over directions, with 2.15 along a, 2.07 across it in the plane of a and b, and 2.13 normal to that of the calculated C2/c cell"}, "vCPU_hours": 2.2, "longest_run": "Our DFT code, r²SCAN+rVV10 finite-difference Γ-point phonons with their ground state (12 atoms, 60 k-points): 7.1 min on 16 vCPUs (Intel Xeon)", "time_is_shared_with": ["r²SCAN+rVV10"]}, {"method": "r²SCAN", "program": "our DFT code", "structure_from": "r²SCAN+D4", "calculation": "the dielectric response", "qualified_as": {"refractive index": "of the electrons alone, at long wavelengths", "birefringence": "of the electrons alone, at long wavelengths; in size"}, "values": {"electronic permittivity": 4.47, "refractive index": 2.11, "birefringence": 0.109}, "details": {"electronic permittivity": "a mean over directions, with 4.59 along a, 4.28 across it in the plane of a and b, and 4.54 normal to that of the calculated C2/c cell", "refractive index": "a mean over directions, with 2.14 along a, 2.07 across it in the plane of a and b, and 2.13 normal to that of the calculated C2/c cell"}, "vCPU_hours": 0.44, "longest_run": "Our DFT code, r²SCAN+D4 finite-difference Γ-point phonons with their ground state (12 atoms, 60 k-points): 56 s on 16 vCPUs (AMD EPYC)", "time_is_shared_with": ["r²SCAN+D4"]}, {"method": "r²SCAN+D3", "program": "our DFT code", "structure_from": "r²SCAN+D3", "calculation": "the dielectric response", "qualified_as": {"refractive index": "of the electrons alone, at long wavelengths", "birefringence": "of the electrons alone, at long wavelengths; in size"}, "values": {"static permittivity": 19.7, "electronic permittivity": 4.48, "refractive index": 2.12, "birefringence": 0.11}, "details": {"static permittivity": "a mean over directions, with 26.1 along a, 12.7 across it in the plane of a and b, and 20.4 normal to that of the calculated C2/c cell", "electronic permittivity": "a mean over directions, with 4.6 along a, 4.29 across it in the plane of a and b, and 4.55 normal to that of the calculated C2/c cell", "refractive index": "a mean over directions, with 2.15 along a, 2.07 across it in the plane of a and b, and 2.13 normal to that of the calculated C2/c cell"}, "vCPU_hours": 0.64, "longest_run": "Our DFT code, r²SCAN+D3 DFPT Γ-point phonons, permittivity and Born charges with their ground state (12 atoms, 60 k-points, 72-point k-mesh for the field's response in a reduced basis): 2.4 min on 16 vCPUs (AMD EPYC)"}, {"method": "r²SCAN+D4", "program": "our DFT code", "structure_from": "r²SCAN+D4", "calculation": "the dielectric response", "values": {"static permittivity": 19.9}, "details": {"static permittivity": "a mean over directions, with 26.6 along a, 12.7 across it in the plane of a and b, and 20.4 normal to that of the calculated C2/c cell"}, "vCPU_hours": 0.44, "longest_run": "Our DFT code, r²SCAN+D4 finite-difference Γ-point phonons with their ground state (12 atoms, 60 k-points): 56 s on 16 vCPUs (AMD EPYC)", "time_is_shared_with": ["r²SCAN"]}, {"method": "r²SCAN+rVV10", "program": "our DFT code", "structure_from": "r²SCAN+rVV10", "calculation": "the dielectric response", "values": {"static permittivity": 19.6}, "details": {"static permittivity": "a mean over directions, with 25.8 along a, 12.7 across it in the plane of a and b, and 20.4 normal to that of the calculated C2/c cell"}, "vCPU_hours": 2.2, "longest_run": "Our DFT code, r²SCAN+rVV10 finite-difference Γ-point phonons with their ground state (12 atoms, 60 k-points): 7.1 min on 16 vCPUs (Intel Xeon)", "time_is_shared_with": ["r²SCAN"]}], "hybrid functionals": [{"method": "B3LYP", "program": "our DFT code", "structure_from": "B3LYP", "calculation": "the dielectric response", "qualified_as": {"refractive index": "of the electrons alone, at long wavelengths", "birefringence": "of the electrons alone, at long wavelengths; in size"}, "values": {"static permittivity": 15.7, "electronic permittivity": 4.05, "refractive index": 2.01, "birefringence": 0.0614}, "details": {"static permittivity": "a mean over directions, with 17.5 along a and 16.9 along c of the calculated I4_1/a cell", "electronic permittivity": "a mean over directions, with 4.13 along a and 4.12 along c of the calculated I4_1/a cell", "refractive index": "a mean over directions, with 2.03 along a and 2.03 along c of the calculated I4_1/a cell"}, "vCPU_hours": 4.1, "longest_run": "Our DFT code, B3LYP DFPT Γ-point phonons with their ground state (12 atoms, 36 k-points): 11 min on 16 vCPUs (AMD EPYC)", "notes_on_the_results": {"notes": ["Its relaxed structure has space group I4_1/a, to within 0.1 Å."]}}, {"method": "HSE06", "program": "our DFT code", "structure_from": "HSE06", "calculation": "the dielectric response", "qualified_as": {"refractive index": "of the electrons alone, at long wavelengths", "birefringence": "of the electrons alone, at long wavelengths; in size"}, "values": {"static permittivity": 20.5, "electronic permittivity": 4.2, "refractive index": 2.05, "birefringence": 0.0996}, "details": {"static permittivity": "a mean over directions, with 28.2 along a, 12.7 across it in the plane of a and b, and 20.7 normal to that of the calculated C2/c cell", "electronic permittivity": "a mean over directions, with 4.32 along a, 4.03 across it in the plane of a and b, and 4.25 normal to that of the calculated C2/c cell", "refractive index": "a mean over directions, with 2.08 along a, 2.01 across it in the plane of a and b, and 2.06 normal to that of the calculated C2/c cell"}, "vCPU_hours": 6.6, "longest_run": "Our DFT code, HSE06 DFPT Γ-point phonons with their ground state (12 atoms, 36 k-points): 8.1 min on 16 vCPUs (AMD EPYC)"}, {"method": "HSE06+D3", "program": "our DFT code", "structure_from": "HSE06+D3", "calculation": "the dielectric response", "qualified_as": {"refractive index": "of the electrons alone, at long wavelengths", "birefringence": "of the electrons alone, at long wavelengths; in size"}, "values": {"static permittivity": 19.2, "electronic permittivity": 4.26, "refractive index": 2.07, "birefringence": 0.102}, "details": {"static permittivity": "a mean over directions, with 25 along a, 12.5 across it in the plane of a and b, and 20 normal to that of the calculated C2/c cell", "electronic permittivity": "a mean over directions, with 4.38 along a, 4.11 across it in the plane of a and b, and 4.3 normal to that of the calculated C2/c cell", "refractive index": "a mean over directions, with 2.09 along a, 2.03 across it in the plane of a and b, and 2.07 normal to that of the calculated C2/c cell"}, "vCPU_hours": 5.2, "longest_run": "Our DFT code, HSE06+D3 DFPT Γ-point phonons with their ground state (12 atoms, 36 k-points): 7.7 min on 16 vCPUs (AMD EPYC)"}, {"method": "HSEsol", "program": "our DFT code", "structure_from": "HSEsol", "calculation": "the dielectric response", "qualified_as": {"refractive index": "of the electrons alone, at long wavelengths", "birefringence": "of the electrons alone, at long wavelengths; in size"}, "values": {"static permittivity": 19.0, "electronic permittivity": 4.31, "refractive index": 2.08, "birefringence": 0.105}, "details": {"static permittivity": "a mean over directions, with 24.5 along a, 12.6 across it in the plane of a and b, and 19.9 normal to that of the calculated C2/c cell", "electronic permittivity": "a mean over directions, with 4.43 along a, 4.15 across it in the plane of a and b, and 4.33 normal to that of the calculated C2/c cell", "refractive index": "a mean over directions, with 2.11 along a, 2.04 across it in the plane of a and b, and 2.08 normal to that of the calculated C2/c cell"}, "vCPU_hours": 5.3, "longest_run": "Our DFT code, HSEsol DFPT permittivity and Born charges with their ground state (12 atoms, 75 k-points): 7.2 min on 16 vCPUs (Intel Xeon)"}, {"method": "PBE0", "program": "our DFT code", "structure_from": "PBE0", "calculation": "the dielectric response", "qualified_as": {"refractive index": "of the electrons alone, at long wavelengths", "birefringence": "of the electrons alone, at long wavelengths; in size"}, "values": {"static permittivity": 20.3, "electronic permittivity": 4.18, "refractive index": 2.04, "birefringence": 0.0984}, "details": {"static permittivity": "a mean over directions, with 27.9 along a, 12.6 across it in the plane of a and b, and 20.5 normal to that of the calculated C2/c cell", "electronic permittivity": "a mean over directions, with 4.3 along a, 4.02 across it in the plane of a and b, and 4.23 normal to that of the calculated C2/c cell", "refractive index": "a mean over directions, with 2.07 along a, 2 across it in the plane of a and b, and 2.06 normal to that of the calculated C2/c cell"}, "vCPU_hours": 5.9, "longest_run": "Our DFT code, PBE0 DFPT Γ-point phonons with their ground state (12 atoms, 36 k-points): 8.7 min on 16 vCPUs (AMD EPYC)"}, {"method": "r²SCAN0", "program": "our DFT code", "structure_from": "r²SCAN0", "calculation": "the dielectric response", "qualified_as": {"refractive index": "of the electrons alone, at long wavelengths", "birefringence": "of the electrons alone, at long wavelengths; in size"}, "values": {"static permittivity": 18.9, "electronic permittivity": 4.05, "refractive index": 2.01, "birefringence": 0.0957}, "details": {"static permittivity": "a mean over directions, with 25.3 along a, 12.1 across it in the plane of a and b, and 19.2 normal to that of the calculated C2/c cell", "electronic permittivity": "a mean over directions, with 4.16 along a, 3.9 across it in the plane of a and b, and 4.09 normal to that of the calculated C2/c cell", "refractive index": "a mean over directions, with 2.04 along a, 1.97 across it in the plane of a and b, and 2.02 normal to that of the calculated C2/c cell"}, "vCPU_hours": 6.0, "longest_run": "Our DFT code, r²SCAN0 DFPT Γ-point phonons with their ground state (12 atoms, 36 k-points): 10 min on 16 vCPUs (AMD EPYC)"}, {"method": "r²SCANh", "program": "our DFT code", "structure_from": "r²SCANh", "calculation": "the dielectric response", "qualified_as": {"refractive index": "of the electrons alone, at long wavelengths", "birefringence": "of the electrons alone, at long wavelengths; in size"}, "values": {"static permittivity": 19.6, "electronic permittivity": 4.27, "refractive index": 2.07, "birefringence": 0.101}, "details": {"static permittivity": "a mean over directions, with 26.4 along a, 12.5 across it in the plane of a and b, and 19.9 normal to that of the calculated C2/c cell", "electronic permittivity": "a mean over directions, with 4.38 along a, 4.1 across it in the plane of a and b, and 4.33 normal to that of the calculated C2/c cell", "refractive index": "a mean over directions, with 2.09 along a, 2.02 across it in the plane of a and b, and 2.08 normal to that of the calculated C2/c cell"}, "vCPU_hours": 5.6, "longest_run": "Our DFT code, r²SCANh DFPT Γ-point phonons with their ground state (12 atoms, 36 k-points): 11 min on 16 vCPUs (AMD EPYC)"}]}}